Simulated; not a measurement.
{"formula": "CsZnCrCl6", "space_group": "P312", "property": "magnetic ordering temperature, exchange couplings and magnons", "method": {"name": "r²SCAN+U+rVV10 (U = 1 eV on Cr) fit to collinear orders' energies, with a classical Monte Carlo", "program": "The DFT code and UppASD 6.0.2", "known_error": "On oxides and fluorides with a U it was mostly too low, and came within a quarter of the measured ordering temperature for 7 of 9 in our first test but only 1 of 11 in a second, where it gave 0.1 to 2 times the measured one, and it was far too high for a ferromagnetic iodide."}, "notes": ["These values belong to the calculated collinear order, which may well not be the real one, and another order would have others.", "The couplings are from the energies of collinear orders, with the relaxed crystal held. 10 runs were made, in cells of up to 36 atoms. The k-meshes have 12 to 32 points.", "The model leaves out anisotropy, which can hold a collinear order against a small gain.", "The Curie–Weiss temperature is much rougher than an ordering temperature, and can have the wrong sign where couplings compete.", "A coupling's neighbours are the number of such pairs that an atom of its first site has, on average.", "With the same couplings, quantum spins S would have mean-field and Curie–Weiss temperatures (S + 1)/S times as large as these classical ones.", "With a U the couplings and magnons may still be too strong. Classical spins order too low, which can hide that in the temperature.", "The remaining notes are on the crystal's structure and ground state.", "In our tests on five chlorides and bromides, the gap in r²SCAN with a U was up to 1.5 eV too narrow.", "r²SCAN+U+rVV10 can choose the wrong magnetic order, or give one to a crystal that really has none."], "caution": "Some of these results are doubtful; see the notes after them.", "structure": {"cell": {"a": 6.21, "c": 7.82}, "sites": [["Cs", "1a", 0, 0, 0], ["Zn", "1d", "1/3", "2/3", 0.5], ["Cr", "1f", "2/3", "1/3", 0.5], ["Cl", "6l", 0.3701, 0.0112, 0.326]], "relaxed_in": "r²SCAN+U+rVV10 (U = 1 eV on Cr)", "starting_structure": "a calculated one from the Alexandria database"}, "values": {"neel_temperature_K": null, "mean_field_temperature_K": null, "curie_weiss_temperature_K": -1.8, "model_keeps_the_order": false, "magnon_bandwidth_meV": null, "mean_spins_with_what_they_induce_μB": {"Cr": 3.0}, "chief_couplings": [{"pair": "Cr–Cr", "distance_Å": 6.21, "neighbours": 6, "spins": "67% opposed", "J_meV": -0.08}]}, "ground_state": {"method": "r²SCAN+U+rVV10", "program": "dft", "energy_above_hull_meV_per_atom": 46, "magnetic_order": "antiferromagnetic", "kind_of_order_is_decided_in_this_method": false}, "notes_on_the_results": {"notes": ["They are fitted to E = −Σ J e·e over pairs of unit vectors, so a positive J favours parallel spins. There are 2 couplings, out to 7.8 Å, which take in those of longer bonds. Of the couplings, 1 is too small to tell from none, and taken as none. The fit misses the energies by 0.00 meV per spin, where those energies span 0.32 meV per spin.", "All of one atom's couplings add up to: Cr +0.16 meV. In such a sum each counts as positive where it favours this order. In the model, parallel spins lie 0.32 meV per spin above this order, with the structure held.", "Cooled in UppASD, the model ends in a spiral or canted state, 0.04 meV per spin below this order. That gain is 33.3% of the cooled state's energy. In that state the Cr–Cr pairs at 6.21 Å that are parallel in this order have a mean cosine of −0.50, and the Cr–Cr pairs at 6.21 Å that are opposed in this order have a mean cosine of −0.50.", "In a classical Monte Carlo (UppASD) the cooled state orders at 0.28 K, against 0.92 K in mean field. Since that state isn't the collinear order that was calculated, neither of its temperatures is given as a value. In one direction its order has next to no stiffness, since its layers or chains are hardly coupled or since couplings cancel, and a lone layer or chain of such spins never quite orders. So the Monte Carlo's figure is only an estimate: the temperature at which the order spreads across the finite sample that was simulated, or across one of its layers. Whether and where the real crystal orders would depend on its anisotropy and on quantum fluctuations, which are left out.", "The remaining notes are on the crystal's structure and ground state.", "The magnetic order is undecided, since the lowest states are too close to rank with confidence.", "The gap depends on the order: in r²SCAN+U+rVV10 and on the same k-points, another state, with a net moment of 3.0 μB per formula unit, has a gap that is 0.07 eV narrower."]}, "run_times": {"this_property": ["r²SCAN+U+rVV10 single point, 8 runs (spin-polarised): from 6 s (18 atoms, 24 k-points) to 25 s (36 atoms, 15 k-points) on 16 vCPUs, summing to 2.1 min.", "r²SCAN+U+rVV10 single point, 2 runs (18 atoms, 32 k-points, spin-polarised): 29 to 31 s each on 4 vCPUs (Intel Xeon).", "UppASD, classical Heisenberg Monte Carlo temperature scan with the model's ground state (2 spins and 6 couplings per cell, supercells of some thousands of spins): 82 s on 16 vCPUs (AMD EPYC).", "Together these used 60 vCPU-minutes."]}}